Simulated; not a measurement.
{"formula": "Cd(NO3)2·4H2O", "space_group": "Fdd2", "property": "band gap", "method": {"name": "HSE06, without phonons or spin–orbit coupling, but for the values that name the coupling", "program": "dft", "known_error": "In our tests on crystals of molecules or rare-gas atoms, HSE06's gap was 2 to 4.6 eV narrower than our G₀W₀'s and 3.8 narrower than one measured band gap, though 0.3 above one edge of absorption."}, "notes": ["The nitrate ion also absorbs light near 4.1 eV, by an excitation within the ion, which a band gap leaves out (in water at 303 nm: Holliman et al., 2017, Sci. Rep. 7, 11105).", "HSE06's band edges were sought on its k-mesh, at points where the ground state's bands lie at or near their edges, and where its own levels pointed to a narrower gap. So a place that symmetry doesn't fix is usually taken from those bands, and is only rough.", "Coordinates of k are in the reciprocal axes of the conventional cell."], "structure": {"cell": {"a": 5.696, "b": 25.189, "c": 10.63}, "sites": [["N", "16b", 0.091, 0.1622, 0], ["H", "16b", 0.0102, 0.1909, 0.6962], ["H", "16b", 0.0405, 0.2486, 0.2182], ["H", "16b", 0.1, 0.2998, 0.8762], ["H", "16b", 0.108, 0.1633, 0.3394], ["Cd", "8a", 0, 0, 0.2534], ["O", "16b", 0.0109, 0.2754, 0.1534], ["O", "16b", -0.0002, 0.3791, 0.2542], ["O", "16b", 0.0645, 0.2009, 0.3475], ["O", "16b", 0.0958, 0.3434, 0.5623], ["O", "16b", 0.1115, 0.2035, 0.9335]], "relaxed_in": "r²SCAN+rVV10", "starting_structure": "a calculated one from the Materials Project"}, "values": {"band_gap_eV": 5.69, "gap_type": "indirect", "valence_top_at": "Γ", "conduction_bottom_at": "near k = (0.64, 0, 0)", "least_direct_gap_eV": 5.73, "least_direct_gap_at": "near k = (0.25, 1, 1)", "band_gap_with_spin_orbit_eV": 5.69}, "ground_state": {"method": "r²SCAN+rVV10", "program": "dft", "energy_above_hull_meV_per_atom": 0, "band_gap_eV": 4.18, "magnetic_order": "none"}, "notes_on_the_results": {"notes": ["Spin–orbit coupling doesn't change the gap in r²SCAN on this structure, and so is taken not to change HSE06's."]}, "run_times": {"this_property": ["HSE06 single point with band energies (42 atoms, 15 k-points, bands at 6 k-points): 43 s on 16 vCPUs (AMD EPYC).", "r²SCAN single point (42 atoms, 36 k-points): 24 s on 4 vCPUs (AMD EPYC).", "r²SCAN single point (42 atoms, 120 k-points): 16 s on 16 vCPUs (AMD EPYC).", "r²SCAN single point with band energies, 2 runs (42 atoms, 36 k-points): 6 s (bands at 20 k-points) and 17 s (bands at 42 k-points) on 16 vCPUs (AMD EPYC).", "r²SCAN+SOC single point with band energies (42 atoms, 36 k-points, with a search for the band edges over many further k-points): 61 s on 16 vCPUs (AMD EPYC).", "Together these used 40 vCPU-minutes.", "Of these, the runs added for a study of the band edges with spin–orbit coupling (methods run: r²SCAN, r²SCAN+SOC) used 28 vCPU-minutes.", "A calculation may also rest on runs that weren't added for it."]}}